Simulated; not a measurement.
{"subject": "A step of wet etching: the B–O bond of B(OH)₂–OPO(OH)₂, attacked in water by HF₂⁻, with 3 further water molecules", "context": "The cluster is a free molecule that stands for one site of borophosphosilicate glass, with no lattice to hold it. The etchant is met in buffered and dilute HF. Clusters and etchants are crossed systematically, so this needn't be a workable etch, and one step's rate isn't a film's etch rate.", "cluster_smiles": "O=P(O)(O)[O:2][B:1](O)O", "etchant_smiles": "[F-:3].F", "numbered_atoms": "1 is the centre, 2 leaves it, and 3 or an atom like it attacks. Protons on N, O, S and halogens are free to move, so the names are of the starting forms.", "total_charge": -1, "method": {"search": "A learned potential (OrbMol-v2), with a correction for the solvent that we fitted to DFT, searched at random for the complexes, intermediates and saddles, with protons passing directly or by way of the other molecules. It kept only paths on which the named etchant breaks the named bond, though a water may bind the centre too, and which leave the cluster's other bonds whole. So an attack by another of the molecules, on another bond or on a capping group may be faster. Most of that search ran on a quicker network that we taught to copy the potential, which then refined the lowest. All structures are closed shells, so no path by way of radicals, or of the solid's own electrons and holes, was searched.", "structures_and_vibrations": "B3LYP-D4 in PySCF, in a C-PCM continuum of water with SMD's radii (but at least 2 Å for metals), then converged the lowest candidates, followed each saddle downhill to both its ends by relaxations in short steps, and gave the vibrations, by differences of its forces. Its basis is def2-SVP on H to F, and def2-TZVP on heavier atoms without the main groups' f functions, with diffuse functions on N, chalcogens and halogens. Every structure, vibration and energy here is from DFT or beyond. ", "energies": "Final energies are single points by PySCF, in the def2-TZVPD basis with density fitting, in SMD's continuum of water at 25 °C, with SMD18's radii for Br and I and at least 2 Å for each metal. Elements past Kr have def2's scalar-relativistic core potentials, and there is no other relativity, no spin–orbit coupling and no counterpoise correction. The second continuum is C-PCM, with 1.2 times the van der Waals radii (1.32 Å for H, and at least 2.4 Å for metals) and no surface tensions. The values in a vacuum are on the same structures. There most ions with two or more negative charges don't bind their last electrons, which only the basis holds in. CCSD(T) is a composite estimate of its basis limit in a vacuum, with ωB97M-V's solvation energy added: Hartree–Fock in quadruple zeta, MP2's correlation extrapolated from triple and quadruple zeta (both by PySCF), and Psi4's DLPNO-CCSD(T) less its local MP2 in triple zeta, with its normal cut-offs, but for a tight one on pairs and looser ones on triples. The bases are jun-cc-pV(n+d)Z for H, B to F and Al to Cl, cc-pwCVnZ for the d block, and aug-cc-pwCVnZ less its highest diffuse shell for the heavier p block, with core potentials from Cu on. The d block's outer cores and the heavier p block's d shells are correlated, and other cores are frozen. On 14 small reactions of ours, the local approximation was 0.014 eV (0.6% of their mean size) from canonical CCSD(T) on average, and at most 0.04 eV (3%), and bound every complex a little too weakly.", "charges_and_bond_orders": "Charges, Wiberg's bond orders (both in intrinsic atomic orbitals) and frontier levels are ωB97M-V's in SMD. Atoms are numbered by their lines in that point's own structure, and angles are in degrees.", "free_energies": "A free energy adds to each method's energy the zero-point and thermal terms of a rigid rotor and harmonic oscillator, with Grimme's free-rotor entropy for soft modes, at 1 mol/L. Each state is the lowest arrangement that was found for it, with no symmetry number or entropy of conformers, so values are for one bond. Changes of conformer and of hydrogen bonds, the moves of protons away from an intermediate's centre or within the reactants' and products' complexes, and a metal's uptake of water are all taken to be fast.", "barriers_and_rates": "The barrier is the largest rise in free energy along the path, from the separate reactants, their complex, or any intermediate that is reached before that rise's top. B3LYP-D4, with estimated thermal terms, judges which minima off the path are so reached. But where such a minimum seemed deep enough to raise the barrier, and its way in lay within about 30 kJ/mol of that top, ωB97M-V at 25 °C settles it for all methods. Every method's barrier is along the path that is lowest by ωB97M-V, which needn't be its own lowest. Rates are Eyring's, with no tunnelling or recrossing. The continuum is that of pure water at 25 °C at every temperature, which is a rough stand-in for a hot or concentrated bath, and its own entropy is counted in the energy. Bringing molecules together costs a gas's entropy here, so a barrier from the separate reactants probably grows too fast with temperature, by roughly 15 kJ/mol in 100 K, and these rates give no reliable activation energy."}, "known_errors": "These calculations missed their check against measurements, in every method. On 31 measured rates of molecules in water, ωB97M-V's barriers are 13 kJ/mol (17%) off on average, which is over a hundredfold in rate. It orders 49 of 53 clearly different pairs of molecules' rates rightly, but its differences are about as far off as the measured ones are large. Against 19 etch rates of Si, Ge and their compounds, each taken as one site's barrier, it's 27 kJ/mol (30%) off, and orders only 16 of 21 clear pairs rightly, so it doesn't predict selectivities. Its 22 activation energies are 30 kJ/mol (51%) too low on average. No molecule tested an oxidation, fluoride's attack on Si, or any bond of Si or Ge but Si–O, and nothing tested HfO₂, ZrO₂, a low-k film or any III–V compound but AlN. For four reactions of fluoroborates, ωB97M-V's barriers are 16 kJ/mol (17%) off on average. In our own tests, three new searches in place of the one, with an earlier and less thorough way of following them up, moved 102 barriers by 4 kJ/mol (6%) on average, 13 of them by over 10, and by at most 26. Converging and vibrating the structures again in a triple-zeta basis on every atom moved 21 smaller cases' barriers by 1.2 kJ/mol (1.4%) on average, and by at most 4. The forces leave out the grid's response. Adding it, on a finer grid, moved 34 structures' free energies by 0.3 kJ/mol on average (0.4% of a typical barrier), and by at most 3.", "separate_reactants": {"about": "The zero of every level is the cluster alone at 1 mol/L, and the etchant together with its waters at 1 mol/L, each in the continuum. The etchant's waters are arranged as in a further search, for forms with fewer hydrogen bonds, whose softer vibrations lower the free energy. ", "cluster": {"centre": "B6", "centre's_charge": 1.01, "centre's_neighbours": [{"atoms": "B6–O5", "group": "O(P), which leaves", "length_ang": 1.401, "bond_order": 0.86, "charge": -0.83, "hydrogen_bonds_accepted": 0}, {"atoms": "B6–O7", "group": "OH", "length_ang": 1.354, "bond_order": 1.05, "charge": -0.73, "hydrogen_bonds_accepted": 0, "angle_from_the_leaving_atom": 119}, {"atoms": "B6–O8", "group": "OH", "length_ang": 1.359, "bond_order": 1.02, "charge": -0.74, "hydrogen_bonds_accepted": 0, "angle_from_the_leaving_atom": 118}], "highest_filled_eV": -11.485, "lowest_empty_eV": 0.544}, "etchant_with_its_waters": {"molecules": "HF₂⁻ + 3 H₂O", "highest_filled_eV": -11.33, "imaginary_modes_counted_as_real_per_cm": ["52i"]}}, "mechanism": "associative: the centre takes a new group, and the bond breaks afterwards", "lowest_path_found": [{"point": "the reactants' complex", "molecules": "BH₄PO₆ + HF₂⁻ + 3 H₂O", "free_energy_at_25_C_kJ_per_mol": {"ωB97M-V": -18.8, "PBE0-D3(BJ)": -31.0, "r²SCAN-D4": -37.0, "LC-ωPBE-D3(BJ)": -17.6, "ωB97M-V in C-PCM": -26.0}, "energy_without_thermal_terms_by_ωB97M-V_kJ_per_mol": -91.3, "centre": "B6", "centre's_charge": 0.98, "centre's_neighbours": [{"atoms": "B6–O5", "group": "O(P), which leaves", "length_ang": 1.402, "bond_order": 0.88, "charge": -0.85, "hydrogen_bonds_accepted": 0}, {"atoms": "B6–O7", "group": "OH", "length_ang": 1.354, "bond_order": 1.05, "charge": -0.76, "hydrogen_bonds_accepted": 0, "angle_from_the_leaving_atom": 119}, {"atoms": "B6–O8", "group": "OH", "length_ang": 1.364, "bond_order": 1.03, "charge": -0.75, "hydrogen_bonds_accepted": 0, "angle_from_the_leaving_atom": 122}]}, {"point": "saddle 1", "what": "Between the two ends of its descents, B6–F9 forms and H23 moves from F9 to O13.", "unstable_mode_per_cm": "323i", "that_mode_mostly_changes": ["F9–H23", "B6–F9", "O13–H23"], "free_energy_at_25_C_kJ_per_mol": {"ωB97M-V": 14.3, "PBE0-D3(BJ)": 7.6, "r²SCAN-D4": -5.2, "LC-ωPBE-D3(BJ)": 17.2, "ωB97M-V in C-PCM": 9.6}, "energy_without_thermal_terms_by_ωB97M-V_kJ_per_mol": -64.5, "centre": "B6", "centre's_charge": 0.94, "centre's_neighbours": [{"atoms": "B6–O5", "group": "O(P), which leaves", "length_ang": 1.416, "bond_order": 0.84, "charge": -0.85, "hydrogen_bonds_accepted": 0}, {"atoms": "B6–O7", "group": "OH", "length_ang": 1.386, "bond_order": 0.94, "charge": -0.72, "hydrogen_bonds_accepted": 1, "angle_from_the_leaving_atom": 113}, {"atoms": "B6–O8", "group": "OH", "length_ang": 1.376, "bond_order": 0.99, "charge": -0.76, "hydrogen_bonds_accepted": 0, "angle_from_the_leaving_atom": 121}, {"atoms": "B6–F9", "group": "F", "length_ang": 2.044, "bond_order": 0.23, "charge": -0.6, "hydrogen_bonds_accepted": 1, "angle_from_the_leaving_atom": 96}], "other_changing_bonds": [{"atoms": "F9–H23", "length_ang": 1.213, "bond_order": 0.34}, {"atoms": "O13–H23", "length_ang": 1.146, "bond_order": 0.49}]}, {"point": "intermediate 1", "what": "an adduct", "molecules": "BH₄PO₆F⁻ + F⁻ + H₃O⁺ + 2 H₂O", "free_energy_at_25_C_kJ_per_mol": {"ωB97M-V": -19.1, "PBE0-D3(BJ)": -26.9, "r²SCAN-D4": -37.1, "LC-ωPBE-D3(BJ)": -18.2, "ωB97M-V in C-PCM": -18.5}, "energy_without_thermal_terms_by_ωB97M-V_kJ_per_mol": -112.8, "centre": "B6", "centre's_charge": 0.95, "centre's_neighbours": [{"atoms": "B6–O5", "group": "O(P), which leaves", "length_ang": 1.489, "bond_order": 0.7, "charge": -0.88, "hydrogen_bonds_accepted": 0}, {"atoms": "B6–O7", "group": "OH", "length_ang": 1.469, "bond_order": 0.76, "charge": -0.76, "hydrogen_bonds_accepted": 1, "angle_from_the_leaving_atom": 113}, {"atoms": "B6–O8", "group": "OH", "length_ang": 1.449, "bond_order": 0.81, "charge": -0.77, "hydrogen_bonds_accepted": 1, "angle_from_the_leaving_atom": 105}, {"atoms": "B6–F9", "group": "F", "length_ang": 1.43, "bond_order": 0.71, "charge": -0.52, "hydrogen_bonds_accepted": 0, "angle_from_the_leaving_atom": 109}]}, {"point": "saddle 2", "what": "Between the two ends of its descents, B6–O5 breaks.", "unstable_mode_per_cm": "129i", "that_mode_mostly_changes": ["O5–B6"], "free_energy_at_25_C_kJ_per_mol": {"ωB97M-V": -4.2, "PBE0-D3(BJ)": -7.1, "r²SCAN-D4": -17.0, "LC-ωPBE-D3(BJ)": 3.4, "ωB97M-V in C-PCM": -12.2}, "energy_without_thermal_terms_by_ωB97M-V_kJ_per_mol": -80.9, "centre": "B6", "centre's_charge": 0.99, "centre's_neighbours": [{"atoms": "B6–O5", "group": "O(P), which leaves", "length_ang": 2.104, "bond_order": 0.24, "charge": -0.98, "hydrogen_bonds_accepted": 1}, {"atoms": "B6–O7", "group": "OH", "length_ang": 1.387, "bond_order": 0.93, "charge": -0.73, "hydrogen_bonds_accepted": 1, "angle_from_the_leaving_atom": 99}, {"atoms": "B6–O8", "group": "OH", "length_ang": 1.369, "bond_order": 0.99, "charge": -0.77, "hydrogen_bonds_accepted": 0, "angle_from_the_leaving_atom": 103}, {"atoms": "B6–F9", "group": "F", "length_ang": 1.372, "bond_order": 0.8, "charge": -0.47, "hydrogen_bonds_accepted": 0, "angle_from_the_leaving_atom": 93}]}, {"point": "the products' complex", "molecules": "H₂PO₄⁻ + BH₂O₂F + HF + 3 H₂O", "free_energy_at_25_C_kJ_per_mol": {"ωB97M-V": -27.4, "PBE0-D3(BJ)": -38.4, "r²SCAN-D4": -43.4, "LC-ωPBE-D3(BJ)": -22.8, "ωB97M-V in C-PCM": -33.6}, "energy_without_thermal_terms_by_ωB97M-V_kJ_per_mol": -103.3, "centre": "B6", "centre's_charge": 1.06, "centre's_neighbours": [{"atoms": "B6–O5", "group": "OH(P), which leaves", "length_ang": 5.062, "bond_order": 0, "charge": -0.9, "hydrogen_bonds_accepted": 0}, {"atoms": "B6–O7", "group": "OH", "length_ang": 1.351, "bond_order": 1.05, "charge": -0.79, "hydrogen_bonds_accepted": 0}, {"atoms": "B6–O8", "group": "OH", "length_ang": 1.353, "bond_order": 1.04, "charge": -0.78, "hydrogen_bonds_accepted": 0}, {"atoms": "B6–F9", "group": "F", "length_ang": 1.364, "bond_order": 0.8, "charge": -0.47, "hydrogen_bonds_accepted": 0}]}], "barrier": {"at_25_C_kJ_per_mol": {"ωB97M-V": 33.1, "PBE0-D3(BJ)": 38.6, "r²SCAN-D4": 31.8, "LC-ωPBE-D3(BJ)": 34.9, "ωB97M-V in C-PCM": 35.7}, "range_over_the_methods_kJ_per_mol": 6.8, "that_range_as_percent_of_ωB97M-V's_barrier": 21, "by_ωB97M-V_it_runs": "from the reactants' complex to saddle 1", "its_parts_by_ωB97M-V_kJ_per_mol": {"energy_in_a_vacuum": 11.5, "the_continuum": 15.3, "zero_point_energy": -0.4, "thermal_enthalpy": -3.5, "minus_T_times_entropy": 10.2}, "the_same_rise_by_the_structures'_B3LYP-D4_kJ_per_mol": 36.9}, "rates": [{"celsius": 25, "barrier_by_ωB97M-V_kJ_per_mol": 33.1, "log10_of_the_rate_per_second_with_1_mol_per_L_of_etchant": {"ωB97M-V": 7.0, "PBE0-D3(BJ)": 6.0, "r²SCAN-D4": 7.2, "LC-ωPBE-D3(BJ)": 6.7, "ωB97M-V in C-PCM": 6.5}, "log10_of_the_dilute_rate_constant_from_the_separate_reactants_by_ωB97M-V_L_per_mol_s": "so high that the reactants' meeting would limit it"}, {"celsius": 80, "barrier_by_ωB97M-V_kJ_per_mol": 34.5, "log10_of_the_rate_per_second_with_1_mol_per_L_of_etchant": {"ωB97M-V": 7.8, "PBE0-D3(BJ)": 6.9, "r²SCAN-D4": 8.0, "LC-ωPBE-D3(BJ)": 7.5, "ωB97M-V in C-PCM": 7.4}}], "other_minima": [{"point": "intermediate 2", "what": "an adduct", "molecules": "BH₄PO₆F⁻ + HF + 3 H₂O", "free_energy_at_25_C_kJ_per_mol": {"ωB97M-V": -28.2, "PBE0-D3(BJ)": -36.1, "r²SCAN-D4": -43.7, "LC-ωPBE-D3(BJ)": -28.5, "ωB97M-V in C-PCM": -39.2}, "energy_without_thermal_terms_by_ωB97M-V_kJ_per_mol": -106.8, "centre": "B6", "centre's_charge": 0.96, "centre's_neighbours": [{"atoms": "B6–O5", "group": "O(P), which leaves", "length_ang": 1.485, "bond_order": 0.71, "charge": -0.87, "hydrogen_bonds_accepted": 0}, {"atoms": "B6–O7", "group": "OH", "length_ang": 1.44, "bond_order": 0.83, "charge": -0.77, "hydrogen_bonds_accepted": 1, "angle_from_the_leaving_atom": 110}, {"atoms": "B6–O8", "group": "OH₂", "length_ang": 1.49, "bond_order": 0.7, "charge": -0.69, "hydrogen_bonds_accepted": 0, "angle_from_the_leaving_atom": 110}, {"atoms": "B6–F9", "group": "F", "length_ang": 1.419, "bond_order": 0.71, "charge": -0.52, "hydrogen_bonds_accepted": 0, "angle_from_the_leaving_atom": 106}]}], "net_reaction": {"about": "That bond's reaction with the neutral reagent, between separate molecules in the continuum with no explicit water, each at 1 mol/L but for water, which is pure. Against eight measured equilibria, ωB97M-V's net reactions are 28 kJ/mol (109%) too favourable for the four in which HF replaces a borate's OH, and 6 (47%) off on average for the rest. Against the NBS tables (Wagman et al., J. Phys. Chem. Ref. Data 11, Suppl. 2, 1982), ωB97M-V in SMD hydrates a lone HF 14 kJ/mol (43%) too weakly, and a water 4 kJ/mol (16%) too strongly, which by itself makes the side with HF too high.", "smiles": "F + O=P(O)(O)OB(O)O >> O=P(O)(O)O + OB(O)F", "free_energy_at_25_C_kJ_per_mol": {"ωB97M-V": -31.6, "PBE0-D3(BJ)": -31.7, "r²SCAN-D4": -34.8, "LC-ωPBE-D3(BJ)": -30.9, "CCSD(T)": -30.0, "ωB97M-V in C-PCM": -28.8}, "energy_without_thermal_terms_by_ωB97M-V_kJ_per_mol": -22.6}, "other_saddles_or_held_points": {"about": "These are the structures' own B3LYP-D4 energies, with no thermal terms, above the reactants' complex. None is on the paths above.", "list": [{"between": ["intermediate 2", "intermediate 1"], "is_a_saddle": true, "energy_kJ_per_mol": -3.1, "changing_bonds_ang": ["O–H 1.16", "O–H 1.26"]}, {"between": ["the products' complex", "intermediate 2"], "is_a_saddle": true, "energy_kJ_per_mol": 25.1, "changing_bonds_ang": ["O–B 2.12", "O–H 1.02"]}, {"between": ["intermediate 1", "an adduct"], "is_a_saddle": true, "energy_kJ_per_mol": 32.5, "changing_bonds_ang": ["O–H 1.17", "O–H 1.26"]}, {"between": ["the reactants' complex", "intermediate 2"], "is_a_saddle": true, "energy_kJ_per_mol": 58.5, "changing_bonds_ang": ["B–F 1.88", "F–H 1.39", "O–H 1.44", "O–H 1.06", "O–H 1.05"]}]}, "starts_in_the_search": 9359, "series": ["B(OH)₂ bound to a bridge, in which what changes is the group that leaves", "B(OH)₂–OPO(OH)₂ with each etchant"], "structures_ang": {"the separate cluster": ["O 0.282 2.328 1.498", "P 0.463 0.991 0.920", "O 1.900 0.675 0.337", "O 0.117 -0.129 1.980", "O -0.437 0.741 -0.352", "B -0.786 -0.446 -1.008", "O -1.517 -0.388 -2.146", "O -0.376 -1.618 -0.454", "H 2.638 0.786 0.964", "H 0.111 -1.039 1.623", "H -1.740 0.513 -2.430", "H -0.654 -2.414 -0.933"], "the reactants' complex": ["O -2.774 1.742 -0.877", "P -1.604 0.990 -0.363", "O -0.711 1.854 0.576", "O -2.018 -0.324 0.364", "O -0.631 0.520 -1.538", "B -0.726 0.719 -2.923", "O 0.248 0.218 -3.720", "O -1.769 1.399 -3.479", "F 2.160 -1.080 -2.426", "F 1.975 -1.184 -0.140", "O 0.537 -0.647 3.560", "O 1.468 0.913 1.438", "O -0.229 -1.907 1.186", "H 0.187 1.447 0.924", "H -0.171 -0.269 4.106", "H 0.959 -0.260 -3.227", "H -2.394 1.708 -2.792", "H 2.067 -1.126 -1.352", "H 1.147 -1.067 4.187", "H 0.010 -1.576 2.081", "H 1.224 0.434 2.262", "H 1.734 0.195 0.813", "H 0.577 -1.729 0.642", "H -1.266 -0.968 0.698"], "saddle 1": ["O 3.143 -1.014 0.119", "P 1.686 -1.084 0.378", "O 1.351 -1.645 1.802", "O 0.948 -1.959 -0.685", "O 0.994 0.342 0.364", "B 1.346 1.494 -0.380", "O 0.557 2.594 -0.082", "O 2.623 1.677 -0.860", "F 0.437 0.914 -2.117", "F -1.507 -2.030 -0.522", "O -1.193 -2.035 2.085", "O -2.144 2.119 0.268", "O -1.757 0.247 -1.566", "H 0.357 -1.821 1.976", "H -0.086 -2.012 -0.627", "H 0.860 3.410 -0.506", "H 3.150 0.860 -0.801", "H -1.710 -0.673 -1.139", "H -1.408 -2.906 2.453", "H -1.446 -2.080 1.125", "H -2.297 1.780 1.164", "H -1.193 2.377 0.248", "H -0.691 0.553 -1.854", "H -2.019 0.893 -0.844"], "intermediate 1": ["O 3.477 -1.021 -0.116", "P 2.024 -1.007 0.173", "O 1.723 -1.578 1.614", "O 1.261 -1.912 -0.872", "O 1.347 0.392 0.189", "B 1.068 1.447 -0.823", "O 0.234 0.962 -1.932", "O 0.366 2.479 -0.088", "F 2.312 1.916 -1.351", "F -1.203 -2.309 -0.433", "O -0.837 -1.407 2.083", "O -1.603 1.205 1.263", "O -1.906 -0.064 -1.013", "H 0.742 -1.502 1.880", "H 0.274 -2.080 -0.698", "H 0.707 0.345 -2.510", "H 0.033 3.170 -0.678", "H -1.651 -1.064 -0.787", "H -1.091 -0.469 1.948", "H -1.091 -1.840 1.234", "H -2.277 1.799 1.627", "H -0.893 1.783 0.872", "H -1.061 0.342 -1.456", "H -1.956 0.412 -0.124"], "saddle 2": ["O 0.376 -1.406 2.184", "P -0.534 -1.150 0.914", "O 0.117 -1.979 -0.273", "O -1.873 -1.776 1.249", "O -0.555 0.319 0.556", "B -1.506 1.190 -1.107", "O -0.387 1.602 -1.816", "O -2.206 0.138 -1.634", "F -2.151 2.121 -0.332", "F -3.874 -1.045 0.190", "O 2.796 -0.428 1.941", "O 1.435 -0.475 -1.964", "O 1.724 1.776 0.764", "H 0.648 -1.427 -0.933", "H -2.997 -1.373 0.667", "H 0.033 2.390 -1.440", "H -2.943 -0.171 -1.070", "H 1.575 2.489 1.403", "H 3.324 -0.911 1.286", "H 2.545 0.424 1.500", "H 1.440 -0.844 -2.860", "H 0.833 0.304 -2.006", "H 0.854 1.307 0.689", "H 1.327 -1.073 2.094"], "the products' complex": ["O 2.634 0.526 -0.528", "P 1.183 0.429 -0.185", "O 0.929 1.189 1.183", "O 0.651 -1.007 -0.058", "O 0.341 1.184 -1.296", "B 3.449 -2.807 -1.106", "O 4.057 -1.603 -1.178", "O 2.177 -3.084 -0.737", "F 4.213 -3.884 -1.448", "F -1.602 -1.485 0.504", "O -1.453 0.778 2.192", "O -3.033 2.569 0.747", "O -2.234 0.715 -1.172", "H 0.008 1.055 1.587", "H -0.588 -1.286 0.254", "H 3.494 -0.816 -0.926", "H 1.625 -2.294 -0.490", "H -2.230 -0.115 -0.656", "H -2.048 1.434 1.762", "H -1.671 -0.069 1.756", "H -3.970 2.690 0.967", "H -2.678 3.467 0.639", "H -0.660 1.026 -1.260", "H -2.593 1.387 -0.550"], "intermediate 2": ["O -2.509 0.446 0.692", "P -0.981 0.468 1.039", "O -0.462 -0.819 1.586", "O -0.919 1.650 2.079", "O -0.257 0.945 -0.254", "B 1.075 0.687 -0.856", "O 2.089 0.769 0.164", "O 1.088 -0.634 -1.546", "F 1.239 1.662 -1.874", "F -0.838 -1.103 -2.806", "O 1.174 -2.523 0.328", "O 1.574 2.407 2.263", "O -3.029 -1.047 -1.346", "H 0.537 -1.971 0.854", "H 0.028 1.977 2.245", "H 2.979 0.622 -0.186", "H 0.121 -0.861 -2.189", "H 0.677 -3.315 0.072", "H 1.185 -1.391 -0.900", "H -3.734 -0.678 -1.899", "H 2.024 2.072 3.054", "H 1.902 1.844 1.514", "H -2.218 -1.060 -1.922", "H -2.746 -0.145 -0.111"]}, "run_times": ["search by a learned potential (OrbMol-v2) plus a model of solvation (24 atoms): 571 s on 32 vCPUs (AMD EPYC).", "convergence of saddles, with the descents to their ends, by B3LYP-D4 in C-PCM water, in PySCF, 7 runs (24 atoms): 434 to 1,793 s each on 8 vCPUs (AMD EPYC, Intel Xeon).", "relaxation of the lowest candidates by B3LYP-D4 in C-PCM water, in PySCF, 4 runs (24 atoms): 297 to 844 s each on 8 vCPUs (AMD EPYC, Intel Xeon).", "vibrations by B3LYP-D4 in C-PCM water, in PySCF, 6 runs (24 atoms): 714 to 1,118 s each on 16 vCPUs (AMD EPYC, Intel Xeon).", "def2-TZVPD single points in PySCF, in four functionals in SMD water, and in ωB97M-V also in C-PCM and a vacuum, 15 runs (2 to 24 atoms): 11 to 1,128 s each on 4 vCPUs (AMD EPYC, Intel Xeon).", "search by a learned potential (OrbMol-v2) plus a model of solvation, 2 runs (12 atoms): 113 to 333 s each on 16 vCPUs (AMD EPYC).", "relaxation of the lowest candidates by B3LYP-D4 in C-PCM water, in PySCF, 5 runs (2 to 12 atoms): 12 to 162 s each on 4 vCPUs (AMD EPYC).", "vibrations by B3LYP-D4 in C-PCM water, in PySCF, 5 runs (2 to 12 atoms): 7 to 234 s each on 4 vCPUs (AMD EPYC).", "search by a learned potential (OrbMol-v2) plus a model of solvation, 3 runs (2 to 8 atoms): 11 to 161 s each on 4 vCPUs (AMD EPYC)."]}